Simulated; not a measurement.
{"formula": "Sr2YPt4In3", "space_group": "P-4m2", "property": "optical response and colour of a metal", "method": {"name": "r²SCAN", "program": "dft", "known_error": "In our tests on 21 metals, its reflectance near 633 nm missed the measured one by 4 percentage points in the median, but by 19 to 28 in copper, TiN and AuAl₂, and in an earlier test by 38 in VN."}, "notes": ["The spectrum is that of independent particles, without local fields or spin–orbit coupling. The free electrons' damping isn't calculated, but taken as 0.1 eV. The transitions between bands are smeared by 0.1 eV, and their lifetimes, which would smooth peaks and dips, are left out.", "A reflectance is a flat surface's at normal incidence, and the colour is that of its mirror reflection in daylight. They and ε are means over polarisations. The film is free-standing and has that mean ε, and the sunlight is AM1.5G. The sphere is far smaller than the wavelength, and a value for a range is a mean over photon energy.", "The lowest plasmon is taken as the first energy at which ε₁ rises through zero with an ε₂ under 2, or under 5 if that zero is sharp. The strongest peak of energy loss can lie far higher. Over 8 eV ε₁ often grazes zero, so the plasmon can be many eV wide, and another zero could have counted. Its energy hasn't been tested against measurement."], "values": {"unscreened_plasma_energy_of_free_electrons_eV": 3.72, "least_unscreened_plasma_energy_over_polarisations_eV": 2.34, "polarisation_of_plasmon_and_onset": "across c", "lowest_plasmon_eV": 11.32, "interband_onset_eV": null, "reflectance_percent": {"450 nm": 43, "550 nm": 50, "633 nm": 60, "650 nm": 61}, "permittivity_at_633_nm": {"ε1": -7.6, "ε2": 11}, "interband_ε2": {"0.5 eV": 70, "0.75 eV": 46, "1 eV": 29, "1.25 eV": 23, "1.5 eV": 22, "2 eV": 9.9, "3 eV": 8.1, "5 eV": 4.8}, "plasmonic_quality_−ε1/ε2_at_633_nm": 0.71, "colour_CIELAB": {"L*": 77, "a*": 3, "b*": 9, "C*": 10}, "sunlight_absorbed_by_an_opaque_piece_percent": 40, "daylight_through_a_10_nm_film_percent": 42, "width_of_hyperbolic_range_eV": 0.0, "absorption_of_a_small_sphere_in_water_um2_per_um3": {"400 to 700 nm": 26, "700 to 1350 nm": 6.5}, "mean_interband_ε2_from_800_to_2500_nm": 37}, "structure": {"cell": {"a": 4.614, "c": 11.367}, "sites": [["Sr", "2g", 0, 0.5, 0.2768], ["Y", "1a", 0, 0, 0], ["Pt", "1c", 0.5, 0.5, 0.5], ["Pt", "1d", 0, 0, 0.5], ["Pt", "2g", 0, 0.5, 0.8573], ["In", "1b", 0.5, 0.5, 0], ["In", "2g", 0, 0.5, 0.6212]], "relaxed_in": "r²SCAN", "starting_structure": "a calculated one from the Alexandria database"}, "ground_state": {"method": "r²SCAN", "program": "dft", "energy_above_hull_meV_per_atom": 92, "magnetic_order": "none"}, "notes_on_the_results": {"notes": ["The free electrons' plasma energy is 3.72 eV (4.2 across c and 2.3 along c). The plasmon is given for light polarised across c, where the crystal conducts best. That polarisation's ε₁ first rises through zero at 2.41 eV, but with an ε₂ of 9.2 that is too damped to count as a plasmon. The lowest zero that is sharp, or has little loss, is the plasmon at 11.32 eV.", "For light polarised across c, the ε₂ of the transitions between bands is already over 1 at 0.3 eV, the lowest energy that is looked at, so no onset is given. A clear window, in which it stays under 1 just above the plasmon, is looked for only where the plasmon lies under 5 eV.", "At 633 nm, by axis, ε is −4.5 + 9.8i across c and −14 + 13i along c. Depending on the polarisation, it reflects 54% across c and 73% along c, a contrast of 19 points.", "The absorption of a small sphere of it in water has no strong, clear peak between 0.5 and 5 eV, but rises to 87 μm² per μm³ by 5 eV. The sphere's plasmon needs ε₁ near −3.5 and a small ε₂.", "From 6.77 eV to 7.10 eV, ε₁ is negative for one polarisation and positive for another, and that is the widest of several such stretches. But to count as hyperbolic it has to be larger in size than ε₂ in both, and no such range is 0.05 eV wide. Within that stretch it comes nearest at 6.99 eV, where ε is −0.27 + 3.5i across c and 0.24 + 3.3i along c."]}, "run_times": {"this_property": ["r²SCAN single point with independent-particle optics (10 atoms, 256 k-points, 128-point k-mesh for the optics, 178 bands, k·p interpolation between the k-points): 2.1 min on 4 vCPUs (Intel Xeon)."]}}